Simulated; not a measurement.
{"formula": "MnNi3Zn2", "space_group": "P4/mmm", "property": "orbital make-up of the electronic states", "method": {"name": "r²SCAN, with Löwdin's projections of the states", "program": "our DFT code", "known_error": "In our tests on 61 crystals, our DFT code and VASP agreed within 0.05 eV on a centre and 1 point on a share nine times in ten, but another choice of orbitals often changes a share by 10 to 60% of itself, and typically moves a centre by 0.1 eV, or by 0.3 for an early metal's d and 0.7 for a metal's p."}, "notes": ["Our DFT code projects the states on free atoms' orbitals, made orthogonal by Löwdin's method, and our own script averages over energy, so counts and shares are approximate.", "A shell's centre is the mean energy of the middle 80% of its filled states, over all its element's atoms, and its marks are the means around their 10% and 90% points. Its count includes its share of the bonds, so a formally empty shell has one too.", "In our tests against measurement (in arXiv:1505.05245 and arXiv:2007.11150), r²SCAN put the d states of Zn and Cd 1.6 to 3.2 eV too high.", "Energies are from the Fermi level, and states are counted down to −12 eV, or −17 for Zn 3d. A shell may have gaps between its marks, so its centre is a mean and needn't be a level. Weight in a distant band can pull a mark far out, and the centre too.", "Densities of states are of both spins, and are converged to about 5%, except beside narrow peaks and in dips. Those at the Fermi level are averaged over about 0.1 eV, so beside a steep edge they take in its tail.", "The rest of the states lies in shells that aren't named, such as most elements' outer s, or in no orbital, as between the atoms. Most metals' empty p shells aren't projected on, so their neighbours' counts and shares take in part of that weight.", "The remaining notes are on the crystal's structure and ground state.", "r²SCAN can give a metal moments that are too large, or that the real one lacks, and can choose the wrong order."], "structure": {"cell": {"a": 2.887, "c": 8.52}, "sites": [["Mn", "1a", 0, 0, 0], ["Ni", "1d", 0.5, 0.5, 0.5], ["Ni", "2h", 0.5, 0.5, 0.1686], ["Zn", "2g", 0, 0, 0.3354]], "relaxed_in": "r²SCAN", "starting_structure": "a calculated one from the Alexandria database"}, "values": {"filled_shells": {"Mn 3d": {"electrons_per_atom": 5.7, "centre_eV": -2.85, "lower_mark_eV": -4.7, "upper_mark_eV": -1.2}, "Ni 3d": {"electrons_per_atom": 9.0, "centre_eV": -2.19, "lower_mark_eV": -3.9, "upper_mark_eV": -1.1}, "Zn 3d": {"electrons_per_atom": 10.0, "centre_eV": -7.45, "lower_mark_eV": -7.9, "upper_mark_eV": -6.8}}, "states_at_the_fermi_level_per_eV_per_atom": 0.36, "mean_states_per_eV_per_atom_in_ranges_from_the_fermi_level": {"−1.5 to 0 eV": 0.89, "−0.3 to 0 eV": 0.32, "0 to 0.3 eV": 0.42, "0 to 1.5 eV": 0.46}, "shares_at_the_fermi_level_percent": {"Ni 3d": 52, "Mn 3d": 11, "Zn 3d": 1, "the rest": 36}, "states_at_the_fermi_level_per_eV_per_atom_of_its_element": {"Mn 3d": 0.25, "Ni 3d": 0.37, "Zn 3d": 0.009}}, "ground_state": {"method": "r²SCAN", "program": "our DFT code", "energy_above_hull_meV_per_atom": 19, "magnetic_order": "ferromagnetic"}, "notes_on_the_results": {"notes": ["Within 1.5 eV of the Fermi level the density of states, per eV and atom and averaged over about 0.1 eV, is highest (2.62) at the lower end of that range. Within 1.5 eV of the Fermi level it is lowest (0.32) at −0.10 eV."]}, "run_times": {"this_property": ["Our DFT code, r²SCAN single point with density of states (6 atoms, 576 k-points, 4,232-point k-mesh for the density of states, spin-polarised): 24 s on 16 vCPUs (AMD EPYC)."]}}